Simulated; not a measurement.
{"material": "P6/mmm MgB₂(10-10) on I4/mcm W₅Si₃(110)", "family": "joints between two conductors", "design": {"substrate": "W5Si3", "film": "MgB2", "fit": 1}, "method": "One abrupt interface between two stoichiometric slabs in vacuum, at 0 K, with the film strained to the substrate. Each crystal was relaxed beforehand in r²SCAN+rVV10 in VASP. The learned potential PET-MAD ranked its faces and endings, and with D3 chose the arrangement, and but for a ferromagnet set the film's thinning and inner displacements and each slab's far face, which DFT holds as they are. r²SCAN+rVV10 in our DFT code (PAW, 480 eV, dipole correction) relaxed up to 6 Å on each side of the interface, and the same atoms of each slab alone, for up to three pairs of endings. The values are those of the pair with the highest work of separation less what its two cuts cost in the potential.", "check_against_measurements": {"summary": "The works were compared with published values for 30 pairs. The 6 pairs of solid elements, whose values rest on estimated surface energies, were 0.27 J/m² off (root mean square), but the 24 of a metal on a carbide, nitride or boride, mostly measured as liquid drops and then raised by 28% (the median by which the solid metals' calculated surface energies exceed their liquids' measured surface tensions), were 1.3 J/m² too high on average, and their differences hardly beat predicting none (1.15 against 1.26 J/m²). The work functions of 41 faces, nearly all of elements, were 0.31 eV off, and 0.11 eV too low on average. Works between other compounds, and the distance, are unchecked. About a fifth of the library was added after this comparison: most of its magnets, ordered alloys and semimetals, every crystal of over 24 atoms, and those with Pr, Nd or a noble gas.", "properties": {"work of separation": {"bar": "missed, with an error in a change of 1.18 J/m², against a bar of 0.45 and 1.44 for predicting no change", "least_change_taken_as_resolved": "1.45 J/m²"}, "contact potential": {"bar": "missed, with an error in a change of 0.41 eV, against a bar of 0.30 and 0.82 for predicting no change", "least_change_taken_as_resolved": "0.45 eV"}}}, "warnings": ["Nothing tests whether the two crystals would react, or whether this interface could be grown. Other faces, endings or oxygen contents can give very different values."], "caution": "Some of these results are doubtful; see the notes after them.", "substrate": {"formula": "W5Si3", "space_group": "I4/mcm", "lattice_lengths_A": [9.595, 9.595, 4.925], "face": "(110)", "cells_in_the_ending": 1, "outer_planes_before_relaxing": "W₂Si, W₂ at 1.0 Å, W₂Si₂ at 2.4 Å", "bare_work_function_eV": 4.7}, "film": {"formula": "MgB2", "space_group": "P6/mmm", "lattice_lengths_A": [3.068, 3.068, 3.491], "face": "(10-10)", "cells_in_the_ending": 1, "outer_planes_before_relaxing": "B, B at 0.9 Å, Mg at 1.8 Å, B at 2.7 Å", "bare_work_function_eV": 4.83}, "fit": "6 cells of MgB₂(10-10) on 2 of W₅Si₃(110), with [0001] along [1-1-1], in 66.8 Å² and 154 atoms; the film is strained by +3.9% and +0.1% in the plane and −0.4% along its normal", "values": {"work_of_separation_J_per_m2": 4.75, "shortest_distance_across_A": 2.05, "contact_potential_eV": 0.13}, "standard_errors": {}, "definitions": {"work_of_separation_J_per_m2": "The energy to part the interface into two relaxed slabs, with the film still strained.", "shortest_distance_across_A": "The shortest distance between an atom of the substrate and one of the film.", "contact_potential_eV": "The film's work function less the substrate's, on the bare faces that join."}, "search": ["the learned potential PET-MAD, with D3's dispersion, relaxed 48 placings of 6 pairs of endings, and has a work of separation of 5.20 J/m² for this one", "W₅Si₃ ends, before relaxing and in one cell of its face, in W₂Si, W₂ at 1.0 Å, W₂Si₂ at 2.4 Å", "MgB₂ ends, before relaxing and in one cell of its face, in B, B at 0.9 Å, Mg at 1.8 Å, B at 2.7 Å"], "other_endings": ["in the same DFT with W₅Si₃ ending in Si, W₂Si at 1.0 Å, W₂ at 2.0 Å, which ranks 1.43 J/m² behind: contact potential −0.13 eV and work of separation 3.36 J/m²"], "bonding": "shortest distance across 2.05 Å (B–Si, the film's atom first); contacts within 1.17 times their covalent radii and 0.7 Å of both atoms' shortest: B–Si 3.0 per nm² at 2.05–2.21 Å, B–W 44.9 per nm² at 2.10–2.87 Å", "structure": {"cell_A": [[-2.463, 6.785, 0.0], [-9.851, 0.0, 0.0], [0.0, 0.0, 40.32]], "symbols": "Si Si W W Si W W W W Si Si W W Si W W Si Si W W Si W W W W Si Si W W Si W W Si Si W W Si W W W W Si Si W W Si W W Si Si W W Si W W W W Si Si W W Si W W Mg B B Mg B B Mg B B Mg B B Mg B B Mg B B Mg B B Mg B B Mg B B Mg B B Mg B B Mg B B Mg B B Mg B B Mg B B Mg B B Mg B B Mg B B Mg B B Mg B B Mg B B Mg B B Mg B B Mg B B Mg B B Mg B B Mg B B Mg B B Mg B B Mg B B", "substrate_atoms": 64, "positions_from_the_learned_potential_A": [[-3.7, 0.01, 7.3], [-1.24, 0.0, 7.31], [-9.85, 4.76, 8.41], [-9.85, 2.03, 8.41], [-2.47, 3.39, 8.4], [-2.46, 1.05, 9.36], [-2.46, 5.73, 9.36], [-8.62, 3.39, 10.79], [-11.08, 3.39, 10.79], [-9.85, 5.69, 10.74], [-9.85, 1.1, 10.74], [-2.46, 5.78, 12.11], [-2.46, 1.0, 12.11], [-2.46, 3.39, 13.03], [-9.85, 2.03, 13.14], [-9.85, 4.76, 13.14], [-1.23, 0.0, 14.14], [-3.69, 0.0, 14.14], [-2.48, 4.75, 15.13], [-2.49, 2.04, 15.14], [-9.8, 3.4, 15.25], [-9.85, 1.01, 16.09], [-9.83, 5.77, 16.15], [-11.09, 3.42, 17.46], [-8.62, 3.41, 17.58], [-2.49, 5.67, 17.5], [-2.48, 1.1, 17.52], [-9.91, 5.81, 18.98], [-9.87, 1.06, 18.74], [-9.91, 3.42, 19.87], [-2.41, 2.05, 19.85], [-2.39, 4.88, 19.94], [-8.62, 0.01, 7.3], [-6.16, 0.0, 7.31], [-4.93, 4.76, 8.41], [-4.92, 2.03, 8.41], [-7.39, 3.39, 8.4], [-7.39, 1.05, 9.36], [-7.39, 5.73, 9.36], [-3.69, 3.39, 10.79], [-6.16, 3.39, 10.79], [-4.92, 5.69, 10.74], [-4.92, 1.1, 10.74], [-7.39, 5.78, 12.11], [-7.39, 1.0, 12.11], [-7.39, 3.39, 13.03], [-4.93, 2.03, 13.14], [-4.93, 4.76, 13.14], [-6.16, 0.0, 14.14], [-8.62, 0.0, 14.14], [-7.37, 4.74, 15.16], [-7.37, 2.05, 15.14], [-4.93, 3.38, 15.29], [-4.91, 1.0, 16.21], [-4.94, 5.78, 16.14], [-6.15, 3.35, 17.62], [-3.7, 3.38, 17.59], [-7.39, 5.68, 17.59], [-7.38, 1.08, 17.49], [-4.87, 5.74, 18.85], [-4.84, 0.94, 19.13], [-4.93, 3.41, 20.07], [-7.3, 1.86, 19.86], [-7.29, 4.85, 20.02], [-4.21, 2.16, 33.02], [-6.26, 3.29, 32.1], [-4.83, 3.85, 31.35], [-5.65, 1.59, 30.4], [-4.83, 3.86, 29.55], [-3.39, 4.42, 28.7], [-4.21, 2.16, 27.82], [-6.26, 3.29, 26.93], [-4.82, 3.86, 26.05], [-5.64, 1.6, 25.2], [-4.83, 3.8, 24.31], [-3.41, 4.37, 23.45], [-4.19, 2.1, 22.48], [-6.54, 3.33, 21.65], [-4.08, 6.07, 20.98], [-5.44, 5.55, 33.02], [-7.49, 6.68, 32.1], [-3.6, 0.46, 31.35], [-6.88, 4.99, 30.4], [-3.6, 0.47, 29.55], [-2.16, 1.03, 28.7], [-5.44, 5.55, 27.82], [-7.49, 6.68, 26.93], [-3.59, 0.47, 26.05], [-6.88, 4.98, 25.25], [-3.57, 0.48, 24.32], [-2.15, 1.03, 23.49], [-5.52, 5.44, 22.72], [-7.35, 6.55, 21.62], [-5.78, 6.76, 20.73], [-8.32, 4.42, 33.02], [-10.37, 5.55, 32.1], [-8.93, 6.12, 31.35], [-9.75, 3.86, 30.4], [-8.93, 6.12, 29.55], [-7.49, 6.69, 28.7], [-8.31, 4.42, 27.82], [-10.36, 5.55, 26.93], [-8.93, 6.12, 26.05], [-9.76, 3.84, 25.18], [-8.94, 6.18, 24.3], [-7.44, 6.73, 23.42], [-8.34, 4.63, 22.77], [-10.41, 5.88, 21.48], [-8.78, 6.52, 20.71], [-7.09, 1.03, 33.02], [-9.13, 2.16, 32.1], [-7.7, 2.72, 31.35], [-8.52, 0.46, 30.4], [-7.7, 2.73, 29.55], [-6.26, 3.29, 28.7], [-7.08, 1.03, 27.82], [-9.13, 2.16, 26.93], [-7.7, 2.73, 26.05], [-8.51, 0.47, 25.23], [-7.71, 2.72, 24.31], [-6.28, 3.26, 23.42], [-7.0, 1.05, 22.64], [-9.08, 1.84, 21.71], [-8.26, 3.22, 21.12], [-1.34, 3.29, 33.02], [-3.39, 4.42, 32.1], [-1.95, 4.99, 31.35], [-2.77, 2.73, 30.4], [-1.95, 4.99, 29.55], [-10.37, 5.55, 28.7], [-1.33, 3.29, 27.82], [-3.39, 4.42, 26.93], [-1.95, 4.99, 26.05], [-2.76, 2.72, 25.19], [-1.93, 4.96, 24.28], [-10.37, 5.59, 23.36], [-1.36, 3.36, 22.44], [-3.46, 4.58, 21.79], [-8.9, 0.34, 20.64], [-2.57, 6.68, 33.02], [-2.16, 1.02, 32.1], [-0.72, 1.59, 31.35], [-4.0, 6.12, 30.4], [-0.72, 1.6, 29.55], [-9.14, 2.16, 28.7], [-2.57, 6.68, 27.82], [-2.16, 1.03, 26.93], [-0.72, 1.6, 26.05], [-4.01, 6.11, 25.25], [-0.73, 1.62, 24.31], [-9.11, 2.1, 23.46], [-2.56, 6.64, 22.78], [-2.09, 0.81, 21.78], [-0.64, 1.09, 20.89]], "relaxed_positions_A": [[-3.7, 0.01, 7.3], [-1.24, 0.0, 7.31], [-9.85, 4.76, 8.41], [-9.85, 2.03, 8.41], [-2.47, 3.39, 8.4], [-2.46, 1.05, 9.36], [-2.46, 5.73, 9.36], [-8.62, 3.39, 10.79], [-11.08, 3.39, 10.79], [-9.85, 5.69, 10.74], [-9.85, 1.1, 10.74], [-2.46, 5.78, 12.11], [-2.46, 1.0, 12.11], [-2.46, 3.39, 13.03], [-9.85, 2.03, 13.14], [-9.85, 4.76, 13.14], [-1.23, 0.0, 14.14], [-3.69, 0.0, 14.14], [-2.48, 4.76, 15.15], [-2.49, 2.03, 15.17], [-9.82, 3.4, 15.26], [-9.86, 1.03, 16.11], [-9.85, 5.77, 16.14], [-11.11, 3.42, 17.52], [-8.64, 3.42, 17.58], [-2.46, 5.68, 17.5], [-2.49, 1.13, 17.56], [-9.84, 5.86, 18.97], [-9.93, 1.02, 18.79], [-9.91, 3.45, 19.86], [-2.49, 2.24, 19.99], [-2.35, 4.98, 19.94], [-8.62, 0.01, 7.3], [-6.16, 0.0, 7.31], [-4.93, 4.76, 8.41], [-4.92, 2.03, 8.41], [-7.39, 3.39, 8.4], [-7.39, 1.05, 9.36], [-7.39, 5.73, 9.36], [-3.69, 3.39, 10.79], [-6.16, 3.39, 10.79], [-4.92, 5.69, 10.74], [-4.92, 1.1, 10.74], [-7.39, 5.78, 12.11], [-7.39, 1.0, 12.11], [-7.39, 3.39, 13.03], [-4.93, 2.03, 13.14], [-4.93, 4.76, 13.14], [-6.16, 0.0, 14.14], [-8.62, 0.0, 14.14], [-7.36, 4.76, 15.19], [-7.37, 2.04, 15.17], [-4.92, 3.39, 15.3], [-4.92, 1.0, 16.2], [-4.94, 5.78, 16.15], [-6.17, 3.33, 17.64], [-3.73, 3.41, 17.63], [-7.42, 5.68, 17.59], [-7.44, 1.08, 17.5], [-4.94, 5.72, 18.83], [-4.82, 0.96, 19.07], [-4.93, 3.41, 20.11], [-7.23, 1.86, 19.87], [-7.25, 4.85, 20.05], [-4.15, 2.02, 33.05], [-6.2, 3.15, 32.13], [-4.77, 3.72, 31.38], [-5.59, 1.46, 30.43], [-4.77, 3.72, 29.58], [-3.33, 4.29, 28.73], [-4.15, 2.03, 27.85], [-6.2, 3.16, 26.96], [-4.76, 3.72, 26.08], [-5.58, 1.48, 25.22], [-4.77, 3.67, 24.28], [-3.34, 4.14, 23.36], [-4.14, 1.94, 22.53], [-6.52, 3.27, 21.63], [-3.94, 6.72, 20.49], [-5.38, 5.42, 33.05], [-7.43, 6.54, 32.13], [-3.54, 0.33, 31.38], [-6.82, 4.85, 30.43], [-3.54, 0.33, 29.58], [-2.1, 0.9, 28.73], [-5.38, 5.42, 27.85], [-7.43, 6.55, 26.96], [-3.53, 0.33, 26.08], [-6.79, 4.86, 25.24], [-3.51, 0.33, 24.34], [-2.09, 0.84, 23.52], [-5.35, 5.29, 22.49], [-7.31, 6.52, 21.66], [-5.8, 6.91, 20.71], [-8.26, 4.28, 33.05], [-10.31, 5.41, 32.13], [-8.87, 5.98, 31.38], [-9.69, 3.72, 30.43], [-8.87, 5.98, 29.58], [-7.43, 6.55, 28.73], [-8.25, 4.29, 27.85], [-10.3, 5.42, 26.96], [-8.87, 5.98, 26.08], [-9.7, 3.71, 25.21], [-8.89, 6.06, 24.3], [-7.39, 6.6, 23.45], [-8.26, 4.53, 22.79], [-10.4, 5.83, 21.46], [-8.75, 6.51, 20.72], [-7.03, 0.89, 33.05], [-9.07, 2.02, 32.13], [-7.64, 2.59, 31.38], [-8.46, 0.33, 30.43], [-7.64, 2.59, 29.58], [-6.2, 3.16, 28.73], [-7.02, 0.9, 27.85], [-9.07, 2.03, 26.96], [-7.64, 2.59, 26.08], [-8.46, 0.32, 25.23], [-7.65, 2.61, 24.33], [-6.23, 3.17, 23.41], [-6.98, 0.95, 22.66], [-9.03, 1.82, 21.76], [-8.28, 3.21, 21.08], [-1.28, 3.15, 33.05], [-3.33, 4.28, 32.13], [-1.89, 4.85, 31.38], [-2.71, 2.59, 30.43], [-1.89, 4.85, 29.58], [-10.31, 5.42, 28.73], [-1.27, 3.16, 27.85], [-3.33, 4.29, 26.96], [-1.89, 4.85, 26.08], [-2.7, 2.58, 25.21], [-1.89, 4.82, 24.25], [-10.32, 5.48, 23.35], [-1.2, 3.16, 22.55], [-3.24, 3.9, 21.62], [-8.87, 0.35, 20.64], [-2.51, 6.55, 33.05], [-2.1, 0.89, 32.13], [-0.66, 1.46, 31.38], [-3.94, 5.98, 30.43], [-0.66, 1.46, 29.58], [-9.08, 2.03, 28.73], [-2.51, 6.55, 27.85], [-2.1, 0.9, 26.96], [-0.66, 1.46, 26.08], [-3.95, 5.95, 25.22], [-0.64, 1.44, 24.33], [-9.04, 1.96, 23.51], [-2.57, 6.43, 22.66], [-2.07, 0.82, 21.82], [-0.63, 1.38, 20.96]], "largest_force_eV_per_A": 0.07}, "notes_on_the_results": {"known_limit": "The crystals have begun to react or mix, which the values include, where atoms have lost at least half of their shortest bonds to their own crystal and are bonded to the other: 1 B of MgB₂ (from B to W). Where a line on other endings gives only their values, their warnings weren't printed. Such an ending may have a field, charge in its bands, next to no gap or rearranged atoms, as about half of those in a test of junctions did.", "warnings": ["The interface has rearranged, moving an atom of B in MgB₂ by 3.1 Å. The work includes that, and another search could end elsewhere."]}, "run_times": ["structure search with the learned potential PET-MAD and D3 (154 atoms): 403 s on 16 vCPUs (AMD EPYC).", "r²SCAN+rVV10 relaxation of a slab in our DFT code, 5 runs (64 to 154 atoms): 93 to 425 s each on 16 vCPUs (AMD EPYC, Intel Xeon).", "r²SCAN+rVV10 single point of a slab in our DFT code, 5 runs (64 to 154 atoms): 59 to 250 s each on 16 vCPUs (AMD EPYC, Intel Xeon)."]}